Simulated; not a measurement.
{"formula": "Hf2Mn7", "space_group": "C2", "property": "relaxed structure and formation energy", "method": {"name": "r²SCAN", "program": "dft", "known_error": "On magnetic metals in our tests, it missed measured formation enthalpies by 0.08 eV per atom and volumes by 2% on average. Its competing phases and elements may have used any of our builds. Put on one zero, their energies agreed within 0.13 meV per atom in nine of ten, but about one magnetic run in fifty ended in another state."}, "notes": ["A learned potential took the relaxation's first steps, and DFT finished it. No distortion of lower symmetry was looked for, except any that an order of spins or orbitals brings, so the crystal may be unstable against one.", "The values with spin–orbit coupling rest on a further run, with no atom moved and the spins started along c. All the others leave it out.", "The hull is built from a list of measured and predicted phases of these elements, in the same method. Most of those were relaxed by a learned potential and then loosely by DFT, which in a few left the potential's cell as it was.", "In our tests the cohesive energies of 22 transition metals missed by 0.4 eV per atom on average, and a compound carries its elements' errors in proportion.", "The states at the Fermi level are averaged over about 0.1 eV.", "A label such as Hf1 counts that element's sites, in the structure's order.", "The formation energy is relative to hcp Hf and antiferromagnetic δ-Mn (lower in r²SCAN than its usual form).", "r²SCAN can give a metal moments that are too large, or that the real one lacks, and can choose the wrong order.", "r²SCAN's large moments on Mn made several metals' volumes over 5% too large in our tests."], "caution": "Some of these results are doubtful; see the notes after them.", "values": {"formation_energy_eV_per_atom": -0.062, "energy_above_hull_meV_per_atom": 66, "cohesive_energy_eV_per_atom": 3.99, "band_gap_eV": 0.0, "states_at_fermi_level_per_eV_per_atom": 0.79, "unenhanced_sommerfeld_coefficient_mJ_per_K2_per_mol_of_atoms": 1.86, "density_g_per_cm3": 8.8, "volume_Å3_per_atom": 15.56, "magnetic_order": "antiferromagnetic", "kind_of_order_is_decided_in_this_method": false, "net_moment_μB_per_formula_unit": 0.0, "formation_energy_with_spin_orbit_eV_per_atom": -0.065, "band_gap_with_spin_orbit_eV": 0.0, "states_at_fermi_level_with_spin_orbit_per_eV_per_atom": 0.79, "dimensions_of_bonding": 3, "is_polar": true, "nearest_neighbours_Å": {"Mn–Mn": 2.46, "Hf–Mn": 2.9}, "neighbours": {"Hf1": "15 Mn at 2.90 to 3.13 Å and 1 Hf at 3.17 Å", "Hf2": "12 Mn at 2.91 to 3.03 Å and 4 Hf (2 at 3.10, 1 at 3.12 and 1 at 3.17 Å)", "Mn1": "10 Mn at 2.64 to 3.04 Å and 2 Hf at 3.13 Å [anticuboctahedron]", "Mn2": "6 Mn (2 at 2.52, 2 at 2.55 and 2 at 2.59 Å) and 6 Hf (2 at 2.91, 2 at 2.95 and 2 at 3.02 Å) [icosahedron]", "Mn3, Mn5 and Mn6": "7 Mn at 2.46 to 2.71 Å and 5 Hf at 2.91 to 3.06 Å [icosahedron]", "Mn4 and Mn8": "9 Mn at 2.61 to 2.94 Å and 3 Hf at 2.90 to 3.02 Å", "Mn7": "10 Mn at 2.63 to 3.04 Å and 2 Hf at 3.08 and 3.09 Å [anticuboctahedron]"}, "lowest_mixture_of_other_formulas": [{"formula": "HfMn2", "space_group": "P6_3/mmc", "share_of_atoms": 0.667, "formation_energy_eV_per_atom": -0.192, "structure_is_from": "the Materials Project"}, {"formula": "Mn", "share_of_atoms": 0.333}], "energy_above_that_mixture_meV_per_atom": 66}, "structure": {"cell": {"a": 8.704, "b": 5.041, "c": 13.088, "beta": 102.78}, "sites": [["Hf", "4c", 0.07, 0, 0.2081], ["Hf", "4c", 0.1533, 0.9932, 0.4565], ["Mn", "2a", 0, 0.6722, 0], ["Mn", "2b", 0, 0.5053, 0.5], ["Mn", "4c", 0.1108, 0.4859, 0.3351], ["Mn", "4c", 0.1106, 0.5144, 0.8376], ["Mn", "4c", 0.1364, 0.2385, 0.6642], ["Mn", "4c", 0.1414, 0.7477, 0.662], ["Mn", "4c", 0.1615, 0.1383, 0.9993], ["Mn", "4c", 0.2181, 0.511, 0.1619]], "relaxed_in": "r²SCAN", "before_relaxation": {"source": "a guess, made by putting other elements into a known structure and scaling its cell", "space_group": "R-3m", "cell": {"a": 5.082, "c": 36.696}, "sites": [["Hf", "6c", 0, 0, 0.3516], ["Hf", "6c", 0, 0, 0.4491], ["Mn", "3a", 0, 0, 0], ["Mn", "6c", 0, 0, 0.1113], ["Mn", "6c", 0, 0, 0.2224], ["Mn", "9d", 0.5, 0, 0.5], ["Mn", "18h", 0.1661, 0.8339, 0.7236]]}}, "notes_on_the_results": {"notes": ["The crystal's relaxation began in space group R-3m with 18 atoms in the primitive cell, and didn't keep that symmetry.", "Another structure of this formula, one built by analogy with a form of Hf₂Co₇, in space group Fmm2, lies 55 meV per atom below the crystal. That structure has a formation energy of −0.118 eV per atom and 15.3 Å³ per atom, and is listed with 9 atoms in its primitive cell. On its own mesh of k-points, that structure's gap is zero in r²SCAN.", "The magnetic order is undecided, since the lowest states are too close to rank with confidence."]}, "run_times": {"relaxation_and_ground_state": ["The learned potential PET-OMat, first guess at the structure, which DFT may not use (18 atoms): 7 s on 4 vCPUs (AMD EPYC).", "r²SCAN single point, 15 runs (18 atoms): from 11 s (169 k-points, light settings) to 53 s (121 k-points, spin-polarised, light settings) on 4 vCPUs (Intel Xeon), summing to 9.7 min.", "r²SCAN single point, 88 runs (spin-polarised): from 11 s to 7.5 min (both of those: 18 atoms, 169 k-points, light settings) on 16 vCPUs (Intel Xeon), summing to 97 min.", "r²SCAN relaxation (18 atoms, 200 k-points, spin-polarised, 8 steps): 15 min on 16 vCPUs (Intel Xeon).", "r²SCAN single point, 5 runs (18 atoms, spin-polarised): from 24 s (128 k-points, light settings) to 3.3 min (169 k-points, light settings) on 16 vCPUs (Intel Xeon), summing to 8.1 min.", "r²SCAN single point, 2 runs (18 atoms, 169 k-points, spin-polarised, light settings): 6.5 to 8.4 min each on 32 vCPUs (Intel Xeon).", "r²SCAN single point, 2 runs (18 atoms, 121 k-points, spin-polarised, light settings): 88 s to 1.9 min each on 4 vCPUs (Intel Xeon).", "r²SCAN single point, with its SCF unconverged, 2 runs (18 atoms, 169 k-points, spin-polarised, light settings): 5.0 to 19 min each on 16 vCPUs (Intel Xeon).", "r²SCAN relaxation, 20 runs (spin-polarised): from 38 s (18 atoms, 144 k-points, 2 steps) to 8.8 min (36 atoms, 80 k-points, 14 steps) on 16 vCPUs (Intel Xeon), summing to 56 min.", "r²SCAN single point with band energies (36 atoms, 150 k-points, bands at 150 k-points, spin-polarised): 7.3 min on 16 vCPUs (Intel Xeon).", "r²SCAN single point with density of states (36 atoms, 36 k-points, 288-point k-mesh for the density of states, spin-polarised): 2.2 min on 16 vCPUs (Intel Xeon).", "r²SCAN+SOC single point with density of states (36 atoms, 36 k-points, 288-point k-mesh for the density of states): 14 min on 16 vCPUs (Intel Xeon).", "Together these used 68 vCPU-hours."]}}